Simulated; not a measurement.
{"formula": "Ba2NiBiN", "space_group": "P4/mmm", "property": "relaxed structure and formation energy", "method": {"name": "r²SCAN+rVV10", "program": "dft"}, "notes": ["A learned potential took the relaxation's first steps, and DFT finished it. No distortion of lower symmetry was looked for, except any that an order of spins or orbitals brings, so the crystal may be unstable against one.", "The values with spin–orbit coupling rest on a further run, with no atom moved. All the others leave it out.", "The hull is built from a list of measured and predicted phases of these elements, in the same method. Most of those were relaxed by a learned potential and then loosely by DFT, which in a few left the potential's cell as it was.", "In our tests the cohesive energies of 22 transition metals missed by 0.4 eV per atom on average, and a compound carries its elements' errors in proportion.", "Without spin–orbit coupling, which lowers free atoms of Tl, Pb, Bi and Po, the cohesive energy is too high.", "The states at the Fermi level are averaged over about 0.1 eV.", "Our list of phases has no other structure of this formula, so none was compared."], "structure": {"cell": {"a": 6.087, "c": 3.534}, "sites": [["Ba", "2e", 0, 0.5, 0.5], ["Ni", "1a", 0, 0, 0], ["Bi", "1c", 0.5, 0.5, 0], ["N", "1b", 0, 0, 0.5]], "relaxed_in": "r²SCAN+rVV10", "before_relaxation": {"source": "a calculated one from the Alexandria database", "space_group": "P4/mmm", "cell": {"a": 6.168, "c": 3.588}, "sites": [["Ba", "2e", 0, 0.5, 0.5], ["Ni", "1a", 0, 0, 0], ["Bi", "1c", 0.5, 0.5, 0], ["N", "1b", 0, 0, 0.5]]}}, "values": {"formation_energy_eV_per_atom": -0.741, "energy_above_hull_meV_per_atom": 94, "cohesive_energy_eV_per_atom": 4.08, "band_gap_eV": 0.0, "states_at_fermi_level_per_eV_per_atom": 0.33, "unenhanced_sommerfeld_coefficient_mJ_per_K2_per_mol_of_atoms": 0.77, "density_g_per_cm3": 7.05, "volume_Å3_per_atom": 26.19, "magnetic_order": "none", "formation_energy_with_spin_orbit_eV_per_atom": -0.74, "band_gap_with_spin_orbit_eV": 0.0, "states_at_fermi_level_with_spin_orbit_per_eV_per_atom": 0.36, "dimensions_of_bonding": 3, "is_polar": false, "nearest_neighbours_Å": {"Ni–N": 1.77, "Ba–N": 3.04, "Ba–Bi": 3.52}, "neighbours": {"Ba": "2 N at 3.04 Å (180° apart), 4 Ni at 3.52 Å, 4 Bi at 3.52 Å and 2 Ba at 3.53 Å", "Ni": "2 N at 1.77 Å (180° apart), 8 Ba at 3.52 Å and 2 Ni at 3.53 Å", "Bi": "8 Ba at 3.52 Å and 2 Bi at 3.53 Å", "N": "2 Ni at 1.77 Å (180° apart) and 4 Ba at 3.04 Å [NNi₂Ba₄ octahedron]"}, "lowest_mixture_of_other_formulas": [{"formula": "Ba5Bi4", "space_group": "Cmce", "share_of_atoms": 0.45, "formation_energy_eV_per_atom": -1.187, "structure_is_by_analogy": true}, {"formula": "BaNiN", "space_group": "Pnma", "share_of_atoms": 0.3, "formation_energy_eV_per_atom": -0.626, "structure_is_from": "the Materials Project"}, {"formula": "BaN2", "space_group": "C2/c", "share_of_atoms": 0.15, "formation_energy_eV_per_atom": -0.758, "structure_is_from": "the Materials Project"}, {"formula": "Ni", "share_of_atoms": 0.1}], "energy_above_that_mixture_meV_per_atom": 94}, "notes_on_the_results": {"notes": ["The formation energy is relative to bcc Ba, ferromagnetic fcc Ni, rhombohedral Bi and N₂ molecules.", "No lower state came from starting with parallel or opposed spins. The first, coarse run had moments, which died in the relaxation."], "on_the_method": {"known_error": "On compounds with a large volume per atom in our tests, it missed measured formation enthalpies by 0.06 eV per atom and volumes by 1.7% on average. Its competing phases and elements may have used any of our builds. Put on one zero, their energies agreed within 0.13 meV per atom in nine of ten, but about one magnetic run in fifty ended in another state."}}, "run_times": {"relaxation_and_ground_state": ["The learned potential PET-OMat, first guess at the structure, which DFT may not use (5 atoms): 10 s on 4 vCPUs (AMD EPYC).", "r²SCAN+rVV10 single point, 12 runs: from 6 s (5 atoms, 224 k-points, light settings) to 17 s (10 atoms, 112 k-points, spin-polarised, light settings) on 4 vCPUs, summing to 2.2 min.", "r²SCAN+rVV10 relaxation, 2 runs (5 atoms, 300 k-points, spin-polarised): 10 s (6 steps) and 11 s (5 steps) on 16 vCPUs (AMD EPYC).", "r²SCAN+rVV10 single point with band energies (5 atoms, 350 k-points, bands at 165 k-points): 14 s on 4 vCPUs (Intel Xeon).", "r²SCAN+rVV10 single point with density of states (5 atoms, 128 k-points, 1,024-point k-mesh for the density of states): 10 s on 4 vCPUs (AMD EPYC).", "r²SCAN+rVV10+SOC single point with density of states (5 atoms, 128 k-points, 1,024-point k-mesh for the density of states): 10 s on 16 vCPUs (AMD EPYC).", "Together these used 19 vCPU-minutes."]}}